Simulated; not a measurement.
{"formula": "CrOCl", "space_group": "Pmmn", "property": "the elastic constants, and the bulk, shear and Young's moduli", "method": {"name": "small strains, starting from the crystal as relaxed in revPBE", "program": "our DFT code", "run_in": "revPBE", "as_run": ["Our DFT code strained the relaxed crystal, in revPBE."], "by_quantity": ["elastic constant C₁₁, elastic constant C₁₂, elastic constant C₁₃, elastic constant C₃₃, elastic constant C₄₄, elastic constant C₆₆: revPBE; from a calculation that gave no moduli"], "in_general": "The cell is strained slightly along each independent direction, its atoms are relaxed, and the elastic constants are read from the stresses, in the ground state's own method and magnetic order. The moduli are Hill's means for a dense polycrystal at 0 K. They say how a perfect crystal gives at first, and nothing of when it yields or breaks. Our DFT code, VASP or ABINIT gives the forces and stresses, and our own scripts fit the constants to them. Outside our DFT code they also relax the atoms, and they correct VASP's stress for its cutoff."}, "notes": ["Our DFT code strained the relaxed crystal, in revPBE."], "caution": "Some of these results are doubtful; see the notes after them.", "values": {"bulk_modulus_in_GPa": null, "shear_modulus_in_GPa": null, "Young's_modulus_in_GPa": null}, "structure": {"origin_choice": 2, "cell": {"a": 3.236, "b": 3.914, "c": 10.108}, "sites": [["Cr", "2a", 0.25, 0.25, 0.0848], ["O", "2b", 0.25, 0.75, 0.0402], ["Cl", "2b", 0.25, 0.75, 0.7462]], "relaxed_in": "revPBE", "starting_structure": "a calculated one from the Materials Project"}, "notes_on_the_results": {"notes": ["Elastic constants in GPa (atoms relaxed under strains of about 1%, x along a and y in the plane of a and b): C₁₁ = 122, C₁₂ = 23.9, C₁₃ = 0.1, C₂₂ = 159, C₂₃ = 0.2, C₃₃ = 0.4, C₄₄ = 0.1, C₅₅ = 0.0, C₆₆ = 41.4.", "No moduli are given, since the strain ε₃ costs too little to tell whether the crystal is mechanically stable."], "on_the_method": {"caveats": ["Its layers, chains or molecules are all but unbound in this functional, so its volume probably depends on where the relaxation stopped."]}}, "run_times": {"this_calculation": ["Our DFT code, revPBE relaxation in a fixed cell for the elastic constants, 7 runs (6 atoms, 420 k-points, spin-polarised): from 4 s (1 step) to 16 s (4 steps) on 16 vCPUs, summing to 73 s.", "Our DFT code, revPBE single point for the elastic constants (6 atoms, 420 k-points, spin-polarised): 9 s on 4 vCPUs (AMD EPYC).", "Together these used 20 vCPU-minutes."]}}